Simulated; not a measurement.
{"formula": "Sr3Ag4Sn2", "space_group": "C2/m", "property": "orbital make-up of the electronic states", "method": {"name": "r²SCAN, with Löwdin's projections of the states", "program": "our DFT code", "known_error": "In our tests on 61 crystals, our DFT code and VASP agreed within 0.05 eV on a centre and 1 point on a share nine times in ten, but another choice of orbitals often changes a share by 10 to 60% of itself, and typically moves a centre by 0.1 eV, or by 0.3 for an early metal's d and 0.7 for a metal's p."}, "notes": ["Our DFT code projects the states on free atoms' orbitals, made orthogonal by Löwdin's method, and our own script averages over energy, so counts and shares are approximate.", "A shell's centre is the mean energy of the middle 80% of its filled states, over all its element's atoms, and its marks are the means around their 10% and 90% points. Its count includes its share of the bonds, so a formally empty shell has one too.", "Energies are from the Fermi level, and states are counted down to −12 eV, or −17 for Sn 5s and Sn 5p. A shell may have gaps between its marks, so its centre is a mean and needn't be a level. Weight in a distant band can pull a mark far out, and the centre too.", "Densities of states are of both spins, and are converged to about 5%, except beside narrow peaks and in dips. Those at the Fermi level are averaged over about 0.1 eV, so beside a steep edge they take in its tail.", "The rest of the states lies in shells that aren't named, such as most elements' outer s, or in no orbital, as between the atoms. Most metals' empty p shells aren't projected on, so their neighbours' counts and shares take in part of that weight.", "The empty d shell of Sr is projected on for the shares, and not for the counts.", "The d shell of Sr is wide enough to take in part of the neighbours' states, so its weight at the Fermi level can be too high.", "These states are calculated without spin–orbit coupling, which would split Sn 5p."], "structure": {"cell": {"a": 11.594, "b": 4.874, "c": 9.373, "beta": 110.79}, "sites": [["Sr", "2a", 0, 0, 0], ["Sr", "4i", 0.3544, 0, 0.3113], ["Ag", "4i", 0.0984, 0, 0.4262], ["Ag", "4i", 0.2776, 0, 0.9408], ["Sn", "4i", 0.3549, 0, 0.6882]], "relaxed_in": "r²SCAN", "starting_structure": "a calculated one from the Alexandria database"}, "values": {"filled_shells": {"Ag 4d": {"electrons_per_atom": 9.9, "centre_eV": -4.79, "lower_mark_eV": -5.3, "upper_mark_eV": -4.2}, "Sn 5s": {"electrons_per_atom": 1.7, "centre_eV": -7.13, "lower_mark_eV": -8.2, "upper_mark_eV": -2.5}, "Sn 5p": {"electrons_per_atom": 3.7, "centre_eV": -1.79, "lower_mark_eV": -4.7, "upper_mark_eV": -0.3}}, "states_at_the_fermi_level_per_eV_per_atom": 0.59, "mean_states_per_eV_per_atom_in_ranges_from_the_fermi_level": {"−1.5 to 0 eV": 0.5, "−0.3 to 0 eV": 0.58, "0 to 0.3 eV": 0.52, "0 to 1.5 eV": 0.4}, "shares_at_the_fermi_level_percent": {"Sn 5p": 40, "Sr 4d": 35, "Ag 4d": 5, "Sn 5s": 1, "the rest": 19}, "states_at_the_fermi_level_per_eV_per_atom_of_its_element": {"Sr 4d": 0.62, "Ag 4d": 0.063, "Sn 5s": 0.031, "Sn 5p": 1.06}}, "ground_state": {"method": "r²SCAN", "program": "our DFT code", "energy_above_hull_meV_per_atom": 68, "magnetic_order": "none"}, "notes_on_the_results": {"notes": ["Within 1.5 eV of the Fermi level the density of states, per eV and atom and averaged over about 0.1 eV, is highest (0.59) at the Fermi level. It stays above half of that from −1.48 to +0.62 eV. Within 1.5 eV of the Fermi level it is lowest (0.24) at +0.90 eV."]}, "run_times": {"this_property": ["Our DFT code, r²SCAN single point with density of states, 2 runs (9 atoms, 256 k-points, 1,800-point k-mesh for the density of states): 53 to 55 s each on 16 vCPUs (AMD EPYC).", "Of these, the runs added for the analysis of the shells (methods run: r²SCAN) used 14 vCPU-minutes.", "Of these, the runs added for the analysis of the Fermi level (methods run: r²SCAN) used 15 vCPU-minutes.", "A calculation may also rest on runs that weren't added for it."]}}